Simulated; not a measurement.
{"formula": "ScCmCl6", "space_group": "C2", "property": "refractive index and optical absorption", "method": {"name": "r²SCAN+rVV10 by independent particles, moved to HSE06's gap, without excitons, local fields, phonons or spin–orbit coupling", "program": "dft", "known_error": "We have no test on magnets, and in our tests on 54 other crystals with direct gaps over 1.2 eV, it missed the refractive index measured below the gap by 3% on average."}, "notes": ["In a magnet one shift for all transitions is crude, and those within an ion's own shell, which colour many such crystals, are missing. Local fields would lower the index and the absorption most for light polarised perpendicular to its layers. In our tests on four layered semiconductors, that index less the one within the layers was 0.2 to 0.6 too high, so a large birefringence may be half the real one, and a small one many times too small or of the wrong sign. If p, d or f levels of Cm form a band edge, spin–orbit coupling mixes them, which can brighten a weak or forbidden transition, though not one that parity forbids, and can shrink the spread between polarisations. r²SCAN+rVV10 misplaces the f levels of Cm, so the transitions from or to them are unreliable.", "Spin–orbit coupling, which is left out, narrows the band gap by an estimated 0.31 eV, and may move the onsets by as much.", "The onsets share the error of HSE06's gap. We have no test on such magnets, and in our tests on four magnetic dioxides of actinides HSE06 missed the measured gap by 0.3 eV on average.", "Coordinates of k are in the reciprocal axes of the conventional cell.", "The remaining notes are on the crystal's structure and ground state.", "Nearly all the compounds of Cm from which the hull is built are copies of like elements' compounds, so a missing competing phase is likelier than usual.", "The gap of a halide in r²SCAN+rVV10 is typically 25 to 35% too narrow, by our tests.", "With spin–orbit coupling a gap in r²SCAN+rVV10 is usually too narrow, so it needn't be nearer the real one than the gap without.", "r²SCAN+rVV10 can choose the wrong magnetic order, or give one to a crystal that really has none."], "caution": "The crystal's structure or ground state is in some doubt; see the notes after the results.", "structure": {"cell": {"a": 6.719, "b": 11.629, "c": 6.273, "beta": 111.01}, "sites": [["Sc", "2a", 0, 0, 0], ["Cm", "2a", 0, 0.332, 0], ["Cl", "4c", 0.2226, 0.1539, 0.2509], ["Cl", "4c", 0.2252, 0.9957, 0.7604], ["Cl", "4c", 0.2411, 0.85, 0.246]], "relaxed_in": "r²SCAN+rVV10", "starting_structure": "a guess, made by putting other elements into another crystal's structure, with its cell estimated from like compounds, by learned potentials and a fit to DFT's volumes"}, "values": {"refractive_index_at_long_wavelengths": 1.8, "electronic_permittivity": 3.23, "refractive_index_at_589_nm": 1.83, "refractive_index_at_589_nm_by_polarisation": {"perpendicular to the ab plane": 1.8, "along a": 1.84, "along b": 1.85}, "birefringence_at_long_wavelengths": 0.044, "birefringence_at_589_nm": 0.049, "abbe_number": 33, "onset_of_direct_absorption_at_1_per_μm_eV": 5.23, "onset_above_band_gap_eV": 0.25, "onset_of_direct_absorption_at_10_per_μm_eV": 5.52, "direct_absorption_at_589_nm_per_μm": 0, "efficiency_of_an_ideal_solar_cell_0.5_μm_thick_by_direct_absorption_percent": 0.0}, "ground_state": {"method": "r²SCAN+rVV10", "program": "dft", "energy_above_hull_meV_per_atom": 58, "magnetic_order": "ferromagnetic", "kind_of_order_is_decided_in_this_method": false}, "notes_on_the_results": {"notes": ["Every transition is moved up by 1.23 eV, which makes the least direct gap 5.16 eV, as in HSE06. The band gap in HSE06 is 4.98 eV, and without phonons nothing is absorbed between the two.", "The transition across r²SCAN+rVV10's least direct gap, at the zone-boundary point k = (0, 1, 0), is weak: its Kane energy 2|p|²/m is 0.02 eV, as a mean over polarisations. The first transition at that point whose mean Kane energy is 1 eV or more lies 0.53 eV higher.", "Some polarisation reaches 1 per μm at 5.17 eV, and at 5.35 eV all of them do, a spread of 0.18 eV. The first polarisation lies nearly perpendicular to the ab plane and the last along b, 90° apart.", "Up to 12 eV, the mean ε₂, smoothed by 0.1 eV, has peaks of 3.2 at 6.1 eV, 3.3 at 7.7 eV, 4.2 at 9.3 eV and 3.4 at 11.4 eV.", "The remaining notes are on the crystal's structure and ground state.", "The magnetic order is undecided, since the lowest states are too close to rank with confidence."]}, "run_times": {"this_property": ["HSE06 single point with band energies (8 atoms, 3×3×3 k-mesh, bands at 7 k-points, spin-polarised): 88 s on 16 vCPUs (Intel Xeon).", "r²SCAN+rVV10 single point with independent-particle optics, 2 runs (8 atoms, 192 k-points, spin-polarised): 64 s (1 k-point for the optics, 38 empty bands) and 4.5 min (58 empty bands, k·p interpolation between the k-points) on 16 vCPUs (Intel Xeon).", "Together these used 1.9 vCPU-hours."]}}